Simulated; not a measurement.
{"formula": "KAlF4", "space_group": "P4/mmm", "property": "effective masses", "method": {"name": "r²SCAN without spin–orbit coupling or phonons, as the bare bands' conductivity masses, averaged over each edge's carriers at 300 K", "program": "The DFT code and BoltzTraP2 26.3.1", "known_error": "We have no test on bands as narrow as its holes', whose masses depend strongly on the functional, and whose real carriers often hop as small polarons, while in our tests the electrons' masses of 12 semiconductors were 8% off HSE06's."}, "notes": ["A carrier's mass is the harmonic mean over directions.", "The distance to the next band is the least at one k-point, among the states within 0.1 eV of the edge.", "The remaining notes are on the crystal's structure and ground state.", "A real form can lie above another if it is made at high pressure or temperature. DFT can also misrank two forms, as r²SCAN puts rutile above anatase, and hcp Co above bcc.", "The gap of a halide in r²SCAN is typically 25 to 35% too narrow, by our tests."], "values": {"electron_mass_mₑ": 0.56, "electron_masses_by_direction_mₑ": {"in the ab plane": 0.55, "along c": 0.56}, "electron_density_of_states_mass_mₑ": 0.55, "effective_density_of_conduction_states_at_300_K_per_cm3": 1e+19, "conduction_bottom_at": "Γ", "distance_to_the_next_conduction_band_eV": 2.28, "hole_mass_mₑ": 6.0, "hole_masses_by_direction_mₑ": {"in the ab plane": 9.6, "along c": 3.4}, "hole_density_of_states_mass_mₑ": 12, "effective_density_of_valence_states_at_300_K_per_cm3": 1e+21, "valence_top_at": "X", "distance_to_the_next_valence_band_eV": 0.0}, "structure": {"cell": {"a": 3.619, "c": 6.165}, "sites": [["K", "1a", 0, 0, 0], ["Al", "1d", 0.5, 0.5, 0.5], ["F", "2e", 0, 0.5, 0.5], ["F", "2h", 0.5, 0.5, 0.213]], "relaxed_in": "r²SCAN", "starting_structure": "a calculated one from the Materials Project"}, "ground_state": {"method": "r²SCAN", "program": "dft", "energy_above_hull_meV_per_atom": 15, "magnetic_order": "none"}, "notes_on_the_results": {"notes": ["The remaining notes are on the crystal's structure and ground state.", "The crystal lies 15 meV per atom above another structure of this formula, a measured one (COD 1000208) in space group P2_1/m."]}, "run_times": {"this_property": ["r²SCAN single point with band energies, 5 runs (6 atoms, 128 k-points): from 6 s (bands at 75 k-points) to 9 s (bands at 320 k-points) on 4 vCPUs (AMD EPYC), summing to 37 s.", "BoltzTraP2, band interpolation and Boltzmann transport (6 atoms, 4 bands, 375 irreducible k-points): 8 s on 4 vCPUs (Intel Xeon).", "Together these used 3.0 vCPU-minutes."]}}